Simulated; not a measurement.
{"conductor": "CuAl2 (θ phase)", "grain_boundary": "asymmetric 31° boundary (-5 -3 4)/(-3 2 1)", "guest": "Cu in place of Al", "series": ["Cu in place of Al at the asymmetric 31° boundary (-5 -3 4)/(-3 2 1) of CuAl2 (θ phase)", "3.63 guests per nm² at the asymmetric 31° boundary (-5 -3 4)/(-3 2 1) of CuAl2 (θ phase)"], "method_of_the_energies": "Plane-wave PAW DFT in our DFT code, at 0 K, without vibrations or spin–orbit coupling. The periodic cell has 234 atoms, and two boundaries about 15 Å apart, which an inversion makes alike. r²SCAN relaxed its atoms (to 0.015 eV/Å, on a coarser mesh, and without the program's test for saddles) and its third vector. The energies are single points on a mesh of 18 k-points in the whole zone, in a single layer along the normal, with a Gaussian smearing of 0.15 eV extrapolated to none, and with the search for lower electronic states on. Those in PBEsol and RPBE are on r²SCAN's structures, scaled evenly to each method's own bulk volume. The plane waves fade out smoothly around 450 eV in r²SCAN, 450 eV in PBEsol and 450 eV in RPBE. The segregation energy is the mean cost of moving a guest to the boundary from the perfect crystal, so a negative one favours the boundary. In the perfect crystal the guest is the same antisite, which needn't be the way in which the crystal takes up that excess. That cell is fixed, and has 144 sites and 66 k-points. Any of the host's formula units that are gained or lost count at the bulk's energy. The clean boundary has the same cutoffs and k-points.", "method_of_the_resistance": "Landauer transmission at zero bias between two semi-infinite perfect crystals, from plane-wave PAW DFT in our DFT code, in r²SCAN, PBEsol and LAK (the meta-GGA of Lebeda, Aschebrock and Kümmel), all on one structure. The junction's potential comes from a slab of 345 atoms, with about 15 Å or more of each crystal, k-points that span 38 Å or more, a Gaussian smearing of 0.1 eV and no search for lower electronic states. Each crystal's potential comes from a bulk run of its own. The plane waves fade out smoothly around 450 eV in r²SCAN, 360 eV in PBEsol and 570 eV in LAK. The conductance per area, G, is averaged over the electrons' energies at 300 K, with the atoms at rest, and is summed over 42 inequivalent k-points in r²SCAN, on a fixed mesh of 10×8. With G₁ and G₂ the perfect crystals' ballistic conductances, the specific resistance is 1/G − (1/G₁ + 1/G₂)/2, a formula that takes the arriving electrons' directions to be randomised. 1 fΩ m² is 10⁻¹⁵ Ω m². The junction is one boundary of the periodic cell, cut midway to the next on each side, and not relaxed again. The program's second, refined self-consistent run was left out.", "structure_found_by": "The clean boundary is the lowest that r²SCAN relaxed after a search on learned potentials. Each of its repeats was given 4 guests. 4 independent searches, and one more from their best, made 17,654 trials on the learned NEP89 and PET-MAD-XS, many with annealing, that varied the guests' places and the host's atoms. The learned PET-MAD ranked the best, and another learned potential annealed the lowest again. r²SCAN relaxed 15 candidates, and this is the lowest that ended soundly, as the relaxation's mesh ranked them. No larger repeat was tried, and the search kept the boundary to a layer about 10 Å thick. The host could rebuild, so the added resistance includes any change of the host's own form, and the segregation energy any gain that the clean boundary's search had missed. A guest here is one more Cu atom and one Al atom fewer, on no fixed site.", "tests": "For three lone O and C atoms at such boundaries in Ru and Cu, finer meshes at the boundary changed the segregation energy by at most 0.025 eV (2.5%). A finer sum over k-points, with 15 Å of each crystal in place of 11, changed the added resistance by at most 3% of itself. Thicker grains weren't tested with a guest. Without one, grains about 1.7 times as thick changed the resistance by 7% in MoSi2, by 4% in Cu and by under 2% in seven other conductors. On 15 ordered grain boundaries in 11 conductors, 25 Å of each crystal in the slab changed the resistance by at most 0.5%. As a second code, SIESTA with TBtrans repeated 21 of our smaller general boundaries and faults in PBEsol, on the same structures and by the same formula. Of those, 9 had guests, and all were drawn at random. Our DFT code's whole resistance differed from SIESTA's by a median 0.9%, and by at most 19%.", "lab_check": "We found no usable measurement of what a known amount of an impurity adds to a boundary's resistance. On elemental metals' clean boundaries this method missed its lab check, as in earlier studies, since real polycrystals resisted up to several times as much. These energies haven't been compared with measurements.", "geometry": {"chosen": "At random, from the boundaries with unlike planes on the two sides that fit a small periodic cell, are turned by over 15° and lie over 10° from a symmetric one. It stands for a general boundary, but isn't a draw from a real film's.", "lower grain": {"plane": "(-5 -3 4)", "along_x": "[1 -3 -1]"}, "upper grain": {"plane": "(-3 2 1)", "along_x": "[-1 -1 -1]"}, "disorientation_deg": 31, "that_smallest_equivalent_rotation's_axis_from_the_boundary's_normal_deg": 90, "largest_strain_of_either_grain_in_the_plane_percent": 0.4, "r²SCAN_lattice_constants_A": [6.001, 6.001, 4.8]}, "doubts": ["The added resistance includes any change of the host's own form, which wasn't told apart from the guests' effect."], "guests_per_nm2": 3.63, "Cu_atoms_beyond_the_formula's_per_nm2": 5.4, "segregation_energy_eV": {"r²SCAN": -0.65, "PBEsol": -0.61, "RPBE": -0.56}, "resistance": {"r²SCAN": {"specific_resistance_fOhm_m2": 1.12, "conductance_per_fOhm_m2": 0.459, "perfect_crystal's_ballistic_conductance_per_fOhm_m2": {"lower grain": 0.962, "upper grain": 0.933}, "percent_of_channels_reflected": {"lower grain": 52.3, "upper grain": 50.8}, "percent_that_must_reflect_for_want_of_a_channel_at_the_same_wavevector_of_this_cell": {"lower grain": 7.0, "upper grain": 4.0}, "change_in_the_resistance_on_every_other_k_point_percent": 0.9}, "PBEsol": {"specific_resistance_fOhm_m2": 1.05, "conductance_per_fOhm_m2": 0.483, "perfect_crystal's_ballistic_conductance_per_fOhm_m2": {"lower grain": 0.995, "upper grain": 0.964}, "percent_of_channels_reflected": {"lower grain": 51.5, "upper grain": 49.9}, "percent_that_must_reflect_for_want_of_a_channel_at_the_same_wavevector_of_this_cell": {"lower grain": 6.0, "upper grain": 3.0}, "change_in_the_resistance_on_every_other_k_point_percent": 1.9}, "LAK": {"specific_resistance_fOhm_m2": 1.16, "conductance_per_fOhm_m2": 0.4466, "perfect_crystal's_ballistic_conductance_per_fOhm_m2": {"lower grain": 0.944, "upper grain": 0.915}, "percent_of_channels_reflected": {"lower grain": 52.7, "upper grain": 51.2}, "percent_that_must_reflect_for_want_of_a_channel_at_the_same_wavevector_of_this_cell": {"lower grain": 7.0, "upper grain": 4.0}, "change_in_the_resistance_on_every_other_k_point_percent": 1.0}}, "its_range_across_methods_as_percent_of_their_mean": 10.2, "resistivity_that_one_such_boundary_across_a_line_every_10_nm_would_add_uOhm_cm": {"r²SCAN": 11.2, "PBEsol": 10.5, "LAK": 11.6}, "the_clean_boundary": {"r²SCAN_energy_J_m2": 0.49, "specific_resistance_fOhm_m2": {"r²SCAN": 0.999, "PBEsol": 0.932, "LAK": 1.03}}, "added_resistance": {"fOhm_m2": {"r²SCAN": 0.124, "PBEsol": 0.118, "LAK": 0.129}, "as_percent_of_the_clean": {"r²SCAN": 12.4, "PBEsol": 12.6, "LAK": 12.4}, "agreement": "Every method has the resistance rise.", "fOhm_m2_on_every_other_k_point": {"r²SCAN": 0.128, "PBEsol": 0.121, "LAK": 0.136}}, "the_boundary": {"about": "In r²SCAN, against the perfect crystal with as many atoms, so that the excess volume and the changes in pairs include the change of composition. An atom is disturbed if its dozen or so nearest neighbours lie, as a root mean square, over 0.24 Å from their places on either side, where one of the wrong element counts as missing. A guest's neighbours reach to 1.25 times its shortest bond to another element, allowing for the atoms' sizes.", "the_guest_in_the_bulk": {"sort": "in an atom's place", "neighbours_A": [["Cu", 2.57], ["Cu", 2.58], ["Cu", 2.58], ["Cu", 2.58], ["Al", 2.62], ["Al", 2.73], ["Al", 2.73], ["Al", 3.05], ["Al", 3.05], ["Al", 3.05], ["Al", 3.05], ["Al", 3.14], ["Al", 3.15], ["Al", 3.2], ["Al", 3.21]], "Voronoi_volume_A3": 15.1}, "with_the_guests": {"repeat's_area_A2": 110.3, "excess_volume_A3_per_A2": -0.13, "disturbed_atoms_per_nm2": 53.5, "thickness_of_their_layer_A": 8.8, "change_in_pairs_within_2.96_A_per_nm2": {"Al–Al": 4.5, "Al–Cu": 6.3, "Cu–Cu": 15.4}, "shortest_distances_A": {"Al–Al": {"here": 2.6, "in_the_bulk": 2.7}, "Al–Cu": {"here": 2.35, "in_the_bulk": 2.56}, "Cu–Cu": {"here": 2.38, "in_the_bulk": 2.4}}, "roomiest_hole's_distance_to_its_atoms_A": {"here": 2.2, "in_the_bulk": 1.85}}, "clean": {"repeat's_area_A2": 110.3, "excess_volume_A3_per_A2": 0.05, "disturbed_atoms_per_nm2": 42.6, "thickness_of_their_layer_A": 7.5, "change_in_pairs_within_2.96_A_per_nm2": {"Al–Al": 19.9, "Al–Cu": -2.7, "Cu–Cu": -0.9}, "shortest_distances_A": {"Al–Al": {"here": 2.62, "in_the_bulk": 2.7}, "Al–Cu": {"here": 2.34, "in_the_bulk": 2.56}, "Cu–Cu": {"here": 2.35, "in_the_bulk": 2.4}}, "roomiest_hole's_distance_to_its_atoms_A": {"here": 2.13, "in_the_bulk": 1.85}}}, "structure": {"repeat_in_the_plane_A": [[9.7691, 0.0, 0.0], [3.799, 11.289, 0.0]], "lower_crystal": {"fills_the_heights_below_A": 0.0, "vectors_A": [[-9.7691, 0.0, 0.0], [-3.799, -11.289, 0.0], [3.1029, 3.6834, 0.7826]], "atoms_A": [["Cu", 10.455, 4.427, 2.738], ["Cu", 9.874, 6.146, 4.306], ["Al", 7.407, 4.382, -0.218], ["Al", 11.671, 6.669, 2.565], ["Al", 10.498, 5.018, 0.249], ["Al", 8.58, 6.032, 2.099]]}, "atoms_between_A": [["Al", 6.167, 6.9, 0.213], ["Al", 10.501, 5.025, 0.259], ["Cu", 4.938, 4.641, 0.359], ["Cu", 11.719, 10.306, 0.402], ["Al", 6.152, 9.97, 0.535], ["Al", 10.497, 8.086, 0.583], ["Al", 9.253, 10.599, 1.013], ["Al", 3.801, 8.702, 1.039], ["Cu", 1.263, 2.705, 1.165], ["Cu", 8.018, 8.38, 1.2], ["Al", 5.474, 2.325, 1.289], ["Al", 9.817, 0.464, 1.342], ["Al", 8.577, 2.977, 1.762], ["Al", 3.124, 1.107, 1.818], ["Cu", 4.354, 6.395, 1.911], ["Cu", 7.354, 0.736, 1.962], ["Al", 3.141, 4.138, 2.086], ["Al", 8.574, 6.064, 2.09], ["Al", 6.257, 4.767, 2.524], ["Al", 11.64, 6.676, 2.548], ["Cu", 10.433, 4.44, 2.728], ["Cu", 7.423, 10.095, 2.767], ["Al", 6.199, 7.838, 2.919], ["Al", 11.657, 9.739, 2.922], ["Al", 4.963, 10.364, 3.394], ["Al", 9.283, 8.523, 3.419], ["Cu", 6.79, 2.473, 3.481], ["Cu", 3.732, 8.13, 3.514], ["Al", 1.198, 2.127, 3.649], ["Al", 5.557, 0.225, 3.73], ["Al", 4.306, 2.747, 4.069], ["Al", 8.693, 0.843, 4.164], ["Cu", 9.783, 6.197, 4.276], ["Al", 4.35, 5.769, 4.298], ["Cu", 3.045, 0.54, 4.319], ["Al", 8.699, 3.815, 4.514], ["Al", 7.287, 6.44, 4.951], ["Al", 1.803, 4.536, 4.961], ["Cu", 6.236, 4.225, 5.015], ["Al", 11.543, 7.792, 5.102], ["Cu", 13.003, 9.917, 5.199], ["Al", 7.278, 9.539, 5.246], ["Al", 4.923, 8.044, 5.681], ["Al", 6.72, 1.827, 5.849], ["Al", 10.54, 10.223, 5.879], ["Cu", 9.071, 7.986, 5.889], ["Cu", 2.441, 2.326, 5.893], ["Cu", 4.039, 4.174, 6.119], ["Al", 1.307, 0.187, 6.134], ["Al", 4.297, 0.667, 6.453], ["Al", 9.475, 5.581, 6.641], ["Cu", 8.649, 0.467, 6.808], ["Al", 2.833, 6.123, 6.877], ["Al", 9.907, 2.722, 6.902], ["Cu", 12.57, 8.556, 7.3], ["Al", 6.393, 4.937, 7.373], ["Al", 7.182, 7.991, 7.514], ["Cu", 4.992, 9.554, 7.607], ["Cu", 5.217, 2.666, 7.612], ["Cu", 8.832, 9.914, 7.686], ["Al", 10.331, 7.804, 7.922], ["Cu", 4.934, 7.033, 8.036], ["Cu", 11.125, 4.537, 8.327], ["Al", 2.723, 2.351, 8.348], ["Al", 7.57, 2.134, 8.418], ["Cu", 8.618, 4.331, 8.494], ["Cu", 3.975, 4.624, 8.538], ["Al", 11.241, 10.472, 8.613], ["Al", 6.691, 10.693, 8.773], ["Al", 0.259, 0.439, 8.957], ["Al", 5.198, 0.691, 9.128], ["Cu", 7.332, 6.273, 9.267], ["Cu", 2.582, 6.499, 9.301], ["Al", 3.782, 8.664, 9.635], ["Cu", 8.689, 8.368, 9.828], ["Cu", 6.232, 8.365, 9.926], ["Al", 9.835, 6.068, 10.006], ["Al", 9.923, 3.028, 10.094], ["Cu", 11.168, 8.423, 10.129], ["Al", 5.053, 3.159, 10.24], ["Al", 5.001, 6.09, 10.298], ["Al", 2.545, 4.358, 10.661], ["Al", 7.427, 4.278, 10.728], ["Cu", 9.969, 10.362, 10.826], ["Cu", 5.125, 10.351, 10.831], ["Al", 2.548, 1.287, 10.855], ["Al", 7.399, 1.294, 10.967], ["Al", 7.532, 10.012, 11.51], ["Cu", 9.863, 1.001, 11.534], ["Al", 12.395, 10.121, 11.594], ["Cu", 4.96, 0.987, 11.624], ["Al", 7.474, 6.953, 11.715], ["Al", 2.646, 7.002, 11.803], ["Al", 9.851, 8.255, 12.267], ["Al", 5.024, 8.258, 12.271], ["Cu", 3.731, 2.902, 12.408], ["Cu", 8.68, 2.932, 12.419], ["Al", 9.88, 5.163, 12.496], ["Al", 5.005, 5.078, 12.69], ["Al", 1.308, 2.627, 13.1], ["Al", 6.219, 2.631, 13.123], ["Cu", 2.537, 4.858, 13.183], ["Cu", 7.468, 4.872, 13.22], ["Al", 5.125, 10.885, 13.334], ["Al", 10.024, 10.904, 13.345], ["Al", 3.676, 0.814, 13.829], ["Al", 8.59, 0.84, 13.832], ["Cu", 11.128, 6.831, 13.95], ["Cu", 6.27, 6.842, 13.971], ["Al", 7.491, 9.073, 14.044], ["Al", 12.39, 9.053, 14.051], ["Al", 8.697, 6.559, 14.669], ["Al", 3.796, 6.554, 14.687], ["Cu", 9.942, 8.78, 14.749], ["Cu", 5.061, 8.766, 14.764], ["Al", 3.81, 3.469, 14.9], ["Al", 8.715, 3.467, 14.909]], "upper_crystal": {"fills_the_heights_above_A": 15.15, "vectors_A": [[-4.8846, 0.0, 0.0], [1.0856, -11.289, 0.0], [-2.3837, 3.8727, 1.57]], "atoms_A": [["Cu", 11.128, 6.834, 13.974], ["Cu", 9.938, 8.773, 14.757], ["Al", 8.705, 3.481, 14.901], ["Al", 9.86, 8.254, 12.26], ["Al", 9.878, 5.188, 12.476], ["Al", 8.687, 6.547, 14.685]]}}, "run_times": ["search for the boundary's low forms, on the learned potentials NEP89, PET-MAD-XS and PET-MAD, 5 runs: 5,648 to 5,706 s each on 32 vCPUs (AMD EPYC, Intel Xeon).", "anneals by molecular dynamics, and relaxations with a learned potential, and not DFT (234 atoms): 306 s on one shared H100.", "r²SCAN relaxation of a form of the boundary, in our DFT code, 15 runs (234 atoms): 10 to 14 s each on one H100.", "r²SCAN relaxation of the guest in the perfect crystal, in our DFT code (144 atoms): 93 s on 16 vCPUs (AMD EPYC).", "r²SCAN single point of the perfect supercell, in our DFT code, 2 runs (144 atoms): 25 to 627 s each on 16 vCPUs (AMD EPYC).", "r²SCAN single point of the guest in the perfect crystal, in our DFT code (144 atoms): 44 s on one H200.", "PBEsol relaxation of the bulk, in our DFT code (6 atoms): 36 s on 16 vCPUs (AMD EPYC).", "PBEsol single point of the guest in the perfect crystal, in our DFT code (144 atoms): 34 s on one H200.", "PBEsol single point of the perfect supercell, in our DFT code (144 atoms): 358 s on 16 vCPUs (AMD EPYC).", "RPBE relaxation of the bulk, in our DFT code (6 atoms): 35 s on 16 vCPUs (AMD EPYC).", "RPBE single point of the guest in the perfect crystal, in our DFT code (144 atoms): 34 s on one H200.", "RPBE single point of the perfect supercell, in our DFT code (144 atoms): 359 s on 16 vCPUs (AMD EPYC).", "r²SCAN single point of the bicrystal with its guests, in our DFT code (234 atoms): 38 s on one H100.", "r²SCAN single points of the grains' perfect crystals, in our DFT code (6 atoms): 16 s on one H200.", "PBEsol single point of the bicrystal with its guests, in our DFT code (234 atoms): 24 s on one H100.", "PBEsol single points of the grains' perfect crystals, in our DFT code (6 atoms): 18 s on one H200.", "RPBE single point of the bicrystal with its guests, in our DFT code (234 atoms): 24 s on one H100.", "RPBE single points of the grains' perfect crystals, in our DFT code (6 atoms): 18 s on one H200.", "r²SCAN single point of the bicrystal, in our DFT code (234 atoms): 37 s on one H200.", "PBEsol single point of the bicrystal, in our DFT code (234 atoms): 23 s on one H200.", "RPBE single point of the bicrystal, in our DFT code (234 atoms): 26 s on one H200.", "r²SCAN transmission in our DFT code, 2 runs (345 atoms): 112 to 114 s each on one H100.", "PBEsol transmission in our DFT code, 2 runs (345 atoms): 85 to 93 s each on one H100.", "LAK transmission in our DFT code, 2 runs (345 atoms): 161 to 163 s each on one H100."]}